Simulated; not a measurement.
{"formula": "MgCN2", "space_group": "R-3m", "property": "point defect", "of": {"defect": "Zn on Mg's site"}, "method": {"name": "HSE06 supercell at one k-point, with the atoms held where r²SCAN left them after a search in PBEsol, and corrected for its size", "program": "VASP 6.6.1, with our DFT code for the band gap and the permittivities, and pydefect 0.10.1 for the correction", "known_error": "This sort of defect wasn't checked systematically, but donors' levels deeper than 0.1 eV were 0.3 eV from measured ones on average, and anion vacancies' 0.5 eV."}, "notes": ["Charges from +2 to −2 were calculated, in a supercell of 60 atoms whose images lie 9.5 Å apart. There, at one mean-value k-point, away from Γ, VASP relaxed 13 defect structures with PBEsol, and then, with r²SCAN, the best at each charge that the defect held. A relaxation stops, often at its first step in the second functional, once it is predicted to gain under 4 meV more in the first or 8 meV in the second, and that gain is counted. One that runs out of steps may have up to 50 meV left. The size correction (after Kumagai and Oba) uses a static permittivity of 6.1 to 12.1 by axis.", "An electron that might trap itself beside it wasn't sought.", "The remaining notes are on the crystal's structure and ground state.", "The gap in r²SCAN is typically 20 to 30% too narrow, by our tests."], "caution": "Some of these results are doubtful; see the notes after them.", "structure": {"cell": {"a": 3.264, "c": 14.125}, "sites": [["Mg", "3a", 0, 0, 0], ["C", "3b", 0, 0, 0.5], ["N", "6c", 0, 0, 0.4134]], "relaxed_in": "r²SCAN", "starting_structure": "a calculated one from the Materials Project"}, "values": {"stable_charges": null, "transition_levels": null}, "ground_state": {"method": "r²SCAN", "program": "our DFT code", "energy_above_hull_meV_per_atom": 0, "magnetic_order": "none"}, "notes_on_the_results": {"notes": ["VASP then ran HSE06 on four of the defect's structures and on the perfect cell, with the atoms held. Those are the states that were stable in r²SCAN or might become so, and the hybrid hasn't tested any other charge. The valence-band top is the perfect cell's highest level, moved by r²SCAN's step from its k-point to the true top, and the gap of 5.1 eV is HSE06's by our DFT code.", "Its levels in HSE06 aren't settled, since the study in r²SCAN, with self-interaction taken out, traps a hole on it, and the hybrid binds it less than that study does, and by under 0.6 eV if at all, on a structure from that study.", "Counting from the valence-band top, the study from r²SCAN's energies, in the same gap, has (+1/0) at 0.30 eV; (0/−1) at 4.72 eV; (−1/−2) at 4.91 eV. That study's energy at a charge of +1 isn't plain r²SCAN's, whose self-interaction tends to spread a carrier. The trapped hole's energy is taken from its orbital, as calculated in the same structure without that carrier. Not all of that study's levels are settled.", "These further numbers aren't settled. By HSE06's own states, at +1, 0, −1 and −2, (+1/0) lies 0.23 eV inside the valence band, and (0/−2) lies 0.26 eV below the conduction-band bottom. The energy of so spread a hole depends on the cell. At its one k-point, the perfect crystal's highest filled level lies 0.18 eV below the valence-band top, and the hole gains up to 0.20 eV by exchange with itself.", "The remaining notes are on the crystal's structure and ground state.", "Learned potentials relaxed some other structures of this formula and put them higher, and DFT didn't calculate them, so one may still be lower."]}, "run_times": {"this_property": ["Our DFT code, r²SCAN single point (4 atoms, 196 k-points): 2 s on 4 vCPUs (AMD EPYC).", "Our DFT code, HSE06 single point with band energies (4 atoms, 108 k-points, bands at 3 k-points): 5 s on 16 vCPUs (AMD EPYC).", "Our DFT code, r²SCAN single point with band energies (4 atoms, 392 k-points, bands at 4 k-points): 2 s on 4 vCPUs (AMD EPYC).", "Our DFT code, r²SCAN DFPT Γ-point phonons, permittivity and Born charges with their ground state (4 atoms, 196 k-points, 196-point k-mesh for the density and further k-points of its own for the field's response): 5 s on 4 vCPUs (AMD EPYC).", "pydefect, finite-size charge corrections, 19 runs: 2 to 4 s each on 4 vCPUs (AMD EPYC), summing to 42 s.", "Its runs, timed or not, include those on the perfect crystal, and the semilocal search for the defect's structures."]}}